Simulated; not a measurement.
{"film": "amorphous InGaZnO₄", "defect": "one H in an oxygen vacancy", "method": "Plane-wave PAW DFT in VASP 6.6.1, with the potentials In_d, Ga_d_GW, Zn, O and H, at 450 eV, in a periodic amorphous cell of about 72 metal atoms, made self-consistent at the one k-point (¼, ¼, ¼). Each run begins with a rough one in PBEsol, which in a charged cell gives a BRMIX warning, as it starts from neutral atoms. Every run is a single point at a structure that r²SCAN relaxed in our DFT code, in a cell that a learned potential had quenched. A defect's structure is a minimum from a search about one site. It needn't be the lowest there, nor its charge the stable one. The cell has one defect for about 100 O, and a uniform background cancels any charge. Its O are matched to the perfect film's by the least movement, which also names any vacant site, and a distance from the defect is from the nearest of that site and its H. r²SCAN and LAK are meta-GGAs, and HSE06 is a screened hybrid. A shift is a core electron's binding energy, as XPS sees it, less its element's mean in the perfect cell. An initial-state shift has no hole, and is that of the depth of r²SCAN's 1s level, for the metals too. A shift with the hole comes from the cost in total energy of taking an electron from one atom's O 1s, In 3d, Ga 2p or Zn 2p shell and out of the cell, while the valence electrons relax, without spin, and the atoms and the other core electrons are held. That cost less the 1s level's depth is set against its mean over eight O, or two atoms of that metal, drawn at random from the perfect cell, and the difference is added to the initial-state shift. A defect's cell is aligned with the perfect one on the levels of the half of the atoms that lie furthest from the defect. The atoms described are any hydroxyl's O, the nearest metal to any H on metal and, where electrons are trapped, the nearby metal or pair of metals whose spheres gain most s electrons in r²SCAN. Beside an H, those must also match the metals that hold the electrons in our DFT code. If that leaves no O or no metal, the most changed one is added, which is that within 4 Å whose 1s level the defect moves most, up or down. In, Ga and Zn count as bonded to O within 2.65, 2.35 and 2.5 Å, and to H within 2.45, 2.2 and 2.25, and H to O within 1.3.", "film's_making": "The film is modelled by 8 cubic, periodic and stoichiometric cells of 168 atoms, with no surface and no hydrogen of their own. A learned potential cooled each from a melt, at 10 K/ps from 1,900 to 700 K, at no pressure. r²SCAN relaxed the cells to zero pressure, though a cube keeps a shear stress of about 1 GPa, and aged them: it put a vacancy (neutral, and +2) or a proton at each O, or a hydride beside each metal atom, relaxed, undid that and relaxed again, and kept any form that was over 0.04 eV lower with no O–O or metal–metal bond. A wider search can still find lower ones. A sputtered or ALD film isn't made so, and its structure may differ.", "known_errors": "An initial-state shift can have the wrong sign beside a defect: in our first 450 or so defects, r²SCAN's hole added 0.4 to 1.0 eV at a hydroxyl, and took 0.3 to 1.0 eV from a metal with trapped electrons, 0.2 ± 0.1 from a hydride's metal and 0.1 ± 0.2 from an O beside a vacancy. Beside a charged defect that was alone, with no free carriers, the shifts would be roughly 0.2 eV higher for each positive charge and lower for each negative one, which can be 100% of them, and that isn't added. The few drawn atoms leave the zero of the shifts with a hole unsure by about 0.04 eV, or 8% of a shift of 0.5 eV. In five defects' cells, a cutoff of 600 eV or four k-points moved r²SCAN's shifts by at most 0.01 eV, or 2% of their mean size. Between gases, such shifts were within about 5% of those of PySCF with all electrons, though each metal had only two or three gases. No larger cell was tried, and no second code has repeated a film.", "lab_check": "Against hydroxyls' measured O 1s shifts in eight crystalline hydroxides and oxyhydroxides, r²SCAN's were 14% (0.16 eV) off on average, mostly too small, which passes our bar of 25%. LAK's and HSE06's were 12% off. In amorphous InGaZnO₄, ZnGa₂O₄ and ZnAl₂O₄, seven separations of O 1s from a metal's line, less the same in that metal's own oxide, were 92% (0.23 eV) off in r²SCAN, which misses that bar, though the sources themselves scatter by 0.1 to 0.3 eV. The shifts of metal–metal bonds in GaSe and InSe had the right sign and were 33% too small, but are too few for a test. No shift at a vacancy or a hydride was checked.", "series": "XPS shifts: single H atoms in oxygen vacancies in amorphous InGaZnO₄", "cell": {"name": "cell 8, site 101", "atoms_with_no_defect": "In24 Ga24 Zn24 O96", "side_Å": 12.92, "film's_density_g/cm³": 5.84}, "charge": "−1", "hydrogen_is": "H on metal", "metals_about_the_vacant_site_in_the_perfect_film": "In2Zn2", "atoms_within_4_Å_of_the_defect_or_described_below,_by_their_numbers_in_this_cell,_xyz_in_Å": "the vacant site: 0.51 -0.27 -0.01; H 167: 0.00 0.00 0.00; Zn 69: -0.23 -1.51 0.65; In 11: -1.78 0.94 -0.28; Zn 59: 1.56 1.53 -0.67; In 20: 2.04 -1.20 -1.40; O 85: -0.25 2.47 -0.03; O 114: 0.81 -2.83 -0.33; O 115: 2.42 1.08 1.11; O 132: 0.22 -0.91 2.55; O 74: -1.73 -0.16 -2.05; O 126: -2.30 -1.39 0.35; O 142: 1.20 0.73 -2.50; O 164: -2.02 1.14 1.88; Zn 62: 1.46 0.61 2.77; Ga 42: -1.43 -0.21 3.07; Zn 57: -0.65 2.77 1.92; Zn 54: -0.65 0.81 -3.34; Ga 40: -2.83 -1.53 -1.60; O 149: 3.68 -2.48 0.08", "about_this_form": ["In r²SCAN this form's highest filled level lies over the conduction edge or within 0.3 eV of it, so in a larger cell the band may take its electrons.", "The perfect film here is a lower form of the cell, to which the search for this defect led, though the drawn atoms are the first form's.", "Its H is bonded as at charge +1, and metals nearby trap the two further electrons. Except in Ga-rich films with no In, such forms nearly always lie over their site's form at +1 in HSE06, even with the Fermi level at the conduction edge.", "The film doesn't go back once this defect is undone, so its changes include a lasting rearrangement."], "atoms": [{"line": "O 1s of atom 74", "is": "the most changed O within 4 Å", "neighbours_(and_how_many_O_each_metal_has)": "Ga at 1.82 Å (5 O), Zn at 1.94 Å (4 O), In at 2.09 Å (5 O)", "from_the_defect_Å": 2.69, "in_the_perfect_film": "Ga at 1.92 Å (5 O), Zn at 2.01 Å (4 O), In at 2.24 Å (5 O), In at 2.26 Å (6 O)", "moved_from_there_Å": 0.51, "initial-state_shift_in_r²SCAN_eV": -0.52, "of_which_the_change_from_the_perfect_film_eV": -0.85, "shift_with_the_hole_eV": {"r²SCAN": -0.5, "LAK": -0.53, "HSE06": -0.57}}, {"line": "Zn 2p of atom 69", "is": "the nearest metal to an H on metal", "neighbours": "O at 1.94, 2.04 and 2.10 Å; H at 1.66 Å; nearest metal Ga at 3.00 Å", "from_the_defect_Å": 1.59, "in_the_perfect_film": "O at 1.96, 1.97, 2.01 and 2.20 Å; nearest metal Zn at 2.96 Å", "moved_from_there_Å": 1.4, "initial-state_shift_in_r²SCAN_eV": 0.86, "of_which_the_change_from_the_perfect_film_eV": 0.3, "shift_with_the_hole_eV": {"r²SCAN": 0.53, "LAK": 0.53, "HSE06": 0.53}}, {"line": "In 3d of atom 20", "is": "a metal with a share of the trapped electrons", "neighbours": "O at 2.19, 2.30, 2.37 and 2.56 Å; nearest metal Zn at 2.87 Å", "from_the_defect_Å": 2.26, "in_the_perfect_film": "O at 2.08, 2.13, 2.14, 2.21 and 2.24 Å; nearest metal Zn at 3.01 Å", "moved_from_there_Å": 1.38, "s_electrons_gained_in_r²SCAN": 0.31, "initial-state_shift_in_r²SCAN_eV": 0.18, "of_which_the_change_from_the_perfect_film_eV": -0.27, "shift_with_the_hole_eV": {"r²SCAN": -0.77, "LAK": -0.79, "HSE06": -0.9}}], "other_atoms_within_4_Å": {"columns": "the atom (and its neighbours), its distance from the defect in Å, its initial-state shift in r²SCAN, and the change in that from the perfect film, in eV", "rows": ["In 11 (5 O and 1 H, was 6 O) 2.03 0.08 0.07", "Zn 59 (4 O, was 5 O) 2.19 0.37 0.49", "O 85 (InGaZn2) 2.49 0.42 0.15", "O 114 (In3Zn) 2.59 0.10 -0.17", "O 115 (InZn3) 2.60 0.09 0.28", "O 132 (GaZn3) 2.65 0.72 0.12", "O 126 (InGa2Zn, was InGa2) 2.71 0.21 0.47", "O 142 (InGaZn2) 2.78 0.08 -0.11", "O 164 (InGaZn2) 2.99 0.47 0.16", "Zn 62 (4 O) 3.07 0.32 0.16", "Ga 42 (4 O) 3.39 0.07 0.14", "Zn 57 (5 O, was 4 O) 3.43 0.21 0.11", "Zn 54 (4 O) 3.50 -0.77 -0.48", "Ga 40 (5 O) 3.60 -0.21 -0.12", "O 149 (In2GaZn, was InGaZn) 3.87 0.34 0.07"]}, "initial-state_shifts_in_r²SCAN_of_the_cell's_95_O": {"mean_change_from_the_perfect_film_of_the_9_within_4_Å_eV": 0.01, "greatest_eV": {"here": 1.22, "at_the_same_sites_in_the_perfect_film": 1.21}, "number_over_+0.8_eV": {"here": 1, "at_the_same_sites_in_the_perfect_film": 1}}, "rough_addition_to_the_shifts_beside_the_defect_if_it_were_alone,_with_no_background_or_free_carriers,_as_a_point_charge_in_the_film's_calculated_static_permittivity_eV": -0.2, "mean_seconds_for_one_hole_on_16_vCPUs,_with_the_last_two_starting_from_r²SCAN's_orbitals": {"the start in PBEsol": 276, "r²SCAN": 483, "LAK": 579, "HSE06": 2678}, "run_times": ["r²SCAN ground state, with core levels and field gradients, in VASP, 2 runs (168 atoms): 443 to 741 s each on 16 vCPUs (AMD EPYC, Intel Xeon).", "single points with a core hole in r²SCAN, then LAK, then HSE06, in VASP, 3 runs (168 atoms): 3,584 to 4,872 s each on 16 vCPUs (AMD EPYC, Intel Xeon).", "LAK ground state, with core levels and field gradients, in VASP (168 atoms): 666 s on 16 vCPUs (Intel Xeon).", "HSE06 ground state, with core levels and field gradients, in VASP (168 atoms): 3,138 s on 16 vCPUs (Intel Xeon)."]}